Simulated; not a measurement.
{"formula": "CaZnSi2O6", "space_group": "C2/c", "property": "point defect", "of": {"defect": "Li on Zn's site"}, "method": {"name": "HSE06 supercell at one k-point, with the atoms held where r²SCAN left them after a search in PBEsol, and corrected for its size", "program": "VASP 6.6.1, with our DFT code for the band gap and the permittivities, and pydefect 0.10.1 for the correction", "known_error": "Only two deep acceptors' levels were checked, which were 0.06 and 0.13 eV deeper than measured; it binds localised holes less deeply than our study in r²SCAN, by up to 2 eV in the widest gaps."}, "notes": ["Charges from +1 to −1 were calculated, in a supercell of 80 atoms whose images lie 9.8 Å apart. There, at one mean-value k-point, away from Γ, VASP relaxed ten defect structures with PBEsol, and then, with r²SCAN, the best at each charge that the defect held. A relaxation stops, often at its first step in the second functional, once it is predicted to gain under 4 meV more in the first or 8 meV in the second, and that gain is counted. One that runs out of steps may have up to 50 meV left. The size correction (after Kumagai and Oba) uses a static permittivity of 8.1 to 10.8 by axis.", "Only the nearest neighbours are listed, so longer bonds may be left out.", "The remaining notes are on the crystal's structure and ground state.", "The gap in r²SCAN is typically 20 to 30% too narrow, by our tests."], "caution": "Some of these results are doubtful; see the notes after them.", "structure": {"cell": {"a": 9.815, "b": 8.95, "c": 5.256, "beta": 105.93}, "sites": [["Ca", "4e", 0, 0.2009, 0.25], ["Zn", "4e", 0, 0.5943, 0.25], ["Si", "8f", 0.2136, 0.0927, 0.7699], ["O", "8f", 0.1164, 0.4111, 0.1439], ["O", "8f", 0.1396, 0.2492, 0.6775], ["O", "8f", 0.1499, 0.0186, 0.005]], "relaxed_in": "r²SCAN", "starting_structure": "a measured one from the Crystallography Open Database"}, "values": {"host_band_gap_eV": 6.17, "stable_charges": [0, -1], "further_charges_may_be_stable": true, "transition_levels": [{"charges": "0/-1", "above_valence_band_eV": 0.68, "below_conduction_band_eV": 5.49}]}, "ground_state": {"method": "r²SCAN", "program": "our DFT code", "energy_above_hull_meV_per_atom": 10, "magnetic_order": "none"}, "notes_on_the_results": {"notes": ["VASP then ran HSE06 on two of the defect's structures and on the perfect cell, with the atoms held. Those are the states that were stable in r²SCAN or might become so, and the hybrid hasn't tested any other charge. The valence-band top is the perfect cell's highest level, moved by r²SCAN's step from its k-point to the true top, and the gap of 6.2 eV is HSE06's by our DFT code.", "As the Fermi level rises through the gap, the defect's charge goes from 0 to −1. (0/−1) lies 0.68 eV above the valence-band top and 5.49 eV below the conduction-band bottom. No positive state was found to be stable in the gap (but no starting structure put a second hole into the first one's distortion).", "Counting from the valence-band top, the study from r²SCAN's energies, in the same gap, has (0/−1) at 1.32 eV. That study's energy at a charge of 0 isn't plain r²SCAN's, whose self-interaction tends to spread a carrier. The trapped hole's energy is taken from its orbital, as calculated in the same structure without that carrier.", "At a charge of −1, it has 6 O at 2.08 to 2.19 Å, where Zn had 6 O at 2.07 to 2.16 Å. At a charge of 0, with one unpaired electron and 73% of the atoms' spin on one O, it has 6 O at 1.99 to 2.32 Å, where Zn had 6 O at 2.07 to 2.16 Å.", "With self-interaction taken out, the study in r²SCAN traps a hole 1.32 eV from the valence-band top, at a charge of 0. Methods can differ by half an eV or more on such a carrier, even on one structure.", "HSE06 often makes so wide a gap too narrow, by a few tenths of an eV or, in the widest, by over 2 eV, so levels may lie further from one edge or both than is given, and one just inside the true gap may be missed."]}, "run_times": {"this_property": ["Our DFT code, r²SCAN single point (20 atoms, 45 k-points): 12 s on 4 vCPUs (AMD EPYC).", "Our DFT code, HSE06 single point with band energies (20 atoms, 30 k-points, bands at 2 k-points): 49 s on 16 vCPUs (AMD EPYC).", "Our DFT code, r²SCAN single point with band energies (20 atoms, 90 k-points, bands at 4 k-points): 29 s on 4 vCPUs (AMD EPYC).", "Our DFT code, r²SCAN DFPT Γ-point phonons, permittivity and Born charges with their ground state (20 atoms, 45 k-points, further k-points of its own for the field's response): 28 s on 16 vCPUs (AMD EPYC).", "pydefect, finite-size charge corrections, 17 runs: 2 to 3 s each on 4 vCPUs, summing to 43 s.", "Its runs, timed or not, include those on the perfect crystal, and the semilocal search for the defect's structures."]}}